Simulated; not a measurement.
{"material": "amorphous Ta₀.₇Zr₀.₃O₂.₃₅ on GaN", "family": "amorphous insulators on GaN and silicon carbide", "design": {"channel": "GaN", "host": "Ta", "guest": "Zr", "share": 0.3, "nitrogen": 0}, "what": "one periodic stack of amorphous Ta₀.₇Zr₀.₃O₂.₃₅ and GaN(0001), with two interfaces", "formula": "Ga120Ta22Zr9H18N120O82", "method": "Quenched from the melt with the learned potential PET-MAD, and partly relaxed in r²SCAN with the channel's inner planes held. The barriers use this stack's line-up, HSE06 edges for the channel, and dielectric-dependent PBE0 edges for the vibrating glass. The channel is two mirrored halves, whose backs are capped with hydrogen and face each other across a gap.", "check_against_measurements": {"summary": "Barriers for holes were compared with 18 photoemission values from three groups, mostly of simple oxides on GaN. A change of insulator within one group's values was 0.63 eV off, against 1.03 eV for predicting no change, but among the metal oxides alone it was hardly better than predicting no change. Barriers for electrons failed the same check (1.6 eV off, no better than no change), and oxynitrides, the interface's own dipole and the other properties are unchecked.", "properties": {"barrier for holes": {"bar": "missed, with an error in a change of 0.63 eV, where 0.5 was allowed and predicting no change gives 1.03", "least_change_taken_as_resolved": "0.65 eV"}}, "failed": {"barrier for electrons": "an error in a change of 1.63 eV, against a bar of 0.50 and 1.60 for predicting no change"}}, "known_limit": "Against 12 measured cases on GaN and SiC, ten of this method's conduction edges were within about 0.8 eV, as often high as low. MgO's was about 3 eV too low, and that of an oxide of Al and Ti 1.5 eV too high. So a change in the barrier for electrons between insulators was no better than predicting none.", "caveats": ["By our own rule, a cell is partly crystallised if its cations' strongest Bragg peak is over half a perfect crystal's. Glassy ones have 0.15 to 0.4 of it, and some lie between.", "The hybrid's gaps of these glasses can miss those of real films by about 2 eV either way. Silica's is 9.9 eV against a measured 8.9 (Afanas'ev and Stesmans, 2000), and MgO's barriers on GaN are 2.3 eV for holes and 0.1 for electrons, against a measured 1.2 and 2.8 (Supardan and colleagues, 2019)."], "against_photoemission": "This very pair wasn't compared. In the check's Ta₂O₅ on GaN, the insulator's conduction edge over the channel's valence edge is 0.78 eV above one group's measured value, and the barrier for holes is 0.44 eV above one group's measured value. This design may miss by another amount.", "quench_ps": 13.8, "partly_crystallised": false, "strongest_bragg_peak_of_the_cations": 0.275, "barriers_ev": {"electrons": 1.122, "holes": 1.263}, "r2scan_gap_at_one_k_point_ev": 2.339, "largest_force_left_ev_angstrom": 0.124, "structure_from_learned_potential": {"lattice_angstrom": [[9.567, 5.524, 0.0], [-9.567, 5.524, 0.0], [0.0, 0.0, 46.117]], "sites_fractional": [["Ga", 0.9919, 0.4962, 0.6089], ["Ga", 0.1576, 0.8269, 0.6098], ["Ga", 0.9987, 0.0011, 0.609], ["Ga", 0.1614, 0.3297, 0.608], ["Ga", 0.3286, 0.6598, 0.6099], ["Ga", 0.3248, 0.1639, 0.6064], ["Ga", 0.4966, 0.4956, 0.6088], ["Ga", 0.6634, 0.8292, 0.6069], ["Ga", 0.4863, 0.9914, 0.6103], ["Ga", 0.6593, 0.3295, 0.6062], ["Ga", 0.8255, 0.6606, 0.6066], ["Ga", 0.8238, 0.1632, 0.6068], ["N", 0.1623, 0.6622, 0.5958], ["N", 0.3224, 0.9939, 0.5947], ["N", 0.1598, 0.165, 0.5932], ["N", 0.3306, 0.4959, 0.5945], ["N", 0.4949, 0.8288, 0.5957], ["N", 0.4935, 0.3305, 0.5936], ["N", 0.6603, 0.6613, 0.5935], ["N", 0.8303, 0.9981, 0.5951], ["N", 0.6523, 0.1576, 0.594], ["N", 0.8279, 0.4959, 0.5933], ["N", 0.9934, 0.8306, 0.5952], ["N", 0.9947, 0.3314, 0.5948], ["Ga", 0.1664, 0.6662, 0.5529], ["Ga", 0.3321, 0.9989, 0.5524], ["Ga", 0.1658, 0.1667, 0.5516], ["Ga", 0.3335, 0.4997, 0.5524], ["Ga", 0.4989, 0.8328, 0.5527], ["Ga", 0.4992, 0.3336, 0.5517], ["Ga", 0.6655, 0.6654, 0.5516], ["Ga", 0.8337, 0.9999, 0.5523], ["Ga", 0.6639, 0.1649, 0.552], ["Ga", 0.8331, 0.4995, 0.5515], ["Ga", 0.9999, 0.8336, 0.5525], ["Ga", 0.9999, 0.3337, 0.5523], ["N", 0.0, 0.5, 0.5382], ["N", 0.1667, 0.8333, 0.5382], ["N", 0.0, 0.0, 0.5382], ["N", 0.1667, 0.3333, 0.5382], ["N", 0.3333, 0.6667, 0.5382], ["N", 0.3333, 0.1667, 0.5382], ["N", 0.5, 0.5, 0.5382], ["N", 0.6667, 0.8333, 0.5382], ["N", 0.5, 0.0, 0.5382], ["N", 0.6667, 0.3333, 0.5382], ["N", 0.8333, 0.6667, 0.5382], ["N", 0.8333, 0.1667, 0.5382], ["Ga", 0.0, 0.5, 0.4958], ["Ga", 0.1667, 0.8333, 0.4958], ["Ga", 0.0, 0.0, 0.4958], ["Ga", 0.1667, 0.3333, 0.4958], ["Ga", 0.3333, 0.6667, 0.4958], ["Ga", 0.3333, 0.1667, 0.4958], ["Ga", 0.5, 0.5, 0.4958], ["Ga", 0.6667, 0.8333, 0.4958], ["Ga", 0.5, 0.0, 0.4958], ["Ga", 0.6667, 0.3333, 0.4958], ["Ga", 0.8333, 0.6667, 0.4958], ["Ga", 0.8333, 0.1667, 0.4958], ["N", 0.1667, 0.6667, 0.4819], ["N", 0.3333, 1.0, 0.4819], ["N", 0.1667, 0.1667, 0.4819], ["N", 0.3333, 0.5, 0.4819], ["N", 0.5, 0.8333, 0.4819], ["N", 0.5, 0.3333, 0.4819], ["N", 0.6667, 0.6667, 0.4819], ["N", 0.8333, 1.0, 0.4819], ["N", 0.6667, 0.1667, 0.4819], ["N", 0.8333, 0.5, 0.4819], ["N", 0.0, 0.8333, 0.4819], ["N", 1.0, 0.3333, 0.4819], ["Ga", 0.1667, 0.6667, 0.4394], ["Ga", 0.3333, 1.0, 0.4394], ["Ga", 0.1667, 0.1667, 0.4394], ["Ga", 0.3333, 0.5, 0.4394], ["Ga", 0.5, 0.8333, 0.4394], ["Ga", 0.5, 0.3333, 0.4394], ["Ga", 0.6667, 0.6667, 0.4394], ["Ga", 0.8333, 1.0, 0.4394], ["Ga", 0.6667, 0.1667, 0.4394], ["Ga", 0.8333, 0.5, 0.4394], ["Ga", 0.0, 0.8333, 0.4394], ["Ga", 1.0, 0.3333, 0.4394], ["N", 0.0, 0.5, 0.4256], ["N", 0.1667, 0.8333, 0.4256], ["N", 0.0, 0.0, 0.4256], ["N", 0.1667, 0.3333, 0.4256], ["N", 0.3333, 0.6667, 0.4256], ["N", 0.3333, 0.1667, 0.4256], ["N", 0.5, 0.5, 0.4256], ["N", 0.6667, 0.8333, 0.4256], ["N", 0.5, 0.0, 0.4256], ["N", 0.6667, 0.3333, 0.4256], ["N", 0.8333, 0.6667, 0.4256], ["N", 0.8333, 0.1667, 0.4256], ["Ga", 0.0, 0.5, 0.3831], ["Ga", 0.1667, 0.8333, 0.3831], ["Ga", 0.0, 0.0, 0.3831], ["Ga", 0.1667, 0.3333, 0.3831], ["Ga", 0.3333, 0.6667, 0.3831], ["Ga", 0.3333, 0.1667, 0.3831], ["Ga", 0.5, 0.5, 0.3831], ["Ga", 0.6667, 0.8333, 0.3831], ["Ga", 0.5, 0.0, 0.3831], ["Ga", 0.6667, 0.3333, 0.3831], ["Ga", 0.8333, 0.6667, 0.3831], ["Ga", 0.8333, 0.1667, 0.3831], ["N", 0.1667, 0.6667, 0.3693], ["N", 0.3333, 1.0, 0.3693], ["N", 0.1667, 0.1667, 0.3693], ["N", 0.3333, 0.5, 0.3693], ["N", 0.5, 0.8333, 0.3693], ["N", 0.5, 0.3333, 0.3693], ["N", 0.6667, 0.6667, 0.3693], ["N", 0.8333, 1.0, 0.3693], ["N", 0.6667, 0.1667, 0.3693], ["N", 0.8333, 0.5, 0.3693], ["N", 0.0, 0.8333, 0.3693], ["N", 1.0, 0.3333, 0.3693], ["H", 0.3333, 1.0, 0.3471], ["H", 0.1667, 0.1667, 0.3471], ["H", 0.3333, 0.5, 0.3471], ["H", 0.5, 0.8333, 0.3471], ["H", 0.6667, 0.6667, 0.3471], ["H", 0.6667, 0.1667, 0.3471], ["H", 0.8333, 0.5, 0.3471], ["H", 0.0, 0.8333, 0.3471], ["H", 1.0, 0.3333, 0.3471], ["Ga", 0.0043, 0.5075, 0.0001], ["Ga", 0.1722, 0.8409, 0.999], ["Ga", 0.008, 0.0055, 0.9999], ["Ga", 0.1682, 0.3393, 0.9987], ["Ga", 0.3378, 0.6751, 0.9994], ["Ga", 0.3361, 0.1724, 0.0018], ["Ga", 0.5062, 0.5041, 0.0], ["Ga", 0.6678, 0.8391, 0.0012], ["Ga", 0.5063, 0.0071, 0.0009], ["Ga", 0.67, 0.339, 0.0032], ["Ga", 0.8334, 0.6794, 0.9975], ["Ga", 0.8395, 0.1698, 0.0032], ["N", 0.1711, 0.6742, 0.0134], ["N", 0.3387, 0.0059, 0.014], ["N", 0.1703, 0.1744, 0.0144], ["N", 0.3374, 0.506, 0.012], ["N", 0.5019, 0.8392, 0.015], ["N", 0.502, 0.3375, 0.0155], ["N", 0.6672, 0.6717, 0.0143], ["N", 0.8394, 0.0012, 0.0144], ["N", 0.6722, 0.1716, 0.0154], ["N", 0.8374, 0.5119, 0.0126], ["N", 0.0041, 0.8375, 0.0133], ["N", 0.004, 0.3416, 0.0146], ["Ga", 0.1677, 0.6682, 0.0559], ["Ga", 0.3339, 0.0003, 0.0563], ["Ga", 0.1668, 0.1678, 0.0563], ["Ga", 0.3339, 0.5007, 0.0553], ["Ga", 0.5001, 0.8338, 0.0566], ["Ga", 0.4998, 0.3338, 0.0571], ["Ga", 0.6671, 0.667, 0.0562], ["Ga", 0.8343, 0.9994, 0.0566], ["Ga", 0.6669, 0.1666, 0.0571], ["Ga", 0.8348, 0.5029, 0.0557], ["Ga", 0.0003, 0.8335, 0.0557], ["Ga", 0.0013, 0.3351, 0.0565], ["N", 0.0, 0.5, 0.0702], ["N", 0.1667, 0.8333, 0.0702], ["N", 0.0, 0.0, 0.0702], ["N", 0.1667, 0.3333, 0.0702], ["N", 0.3333, 0.6667, 0.0702], ["N", 0.3333, 0.1667, 0.0702], ["N", 0.5, 0.5, 0.0702], ["N", 0.6667, 0.8333, 0.0702], ["N", 0.5, 0.0, 0.0702], ["N", 0.6667, 0.3333, 0.0702], ["N", 0.8333, 0.6667, 0.0702], ["N", 0.8333, 0.1667, 0.0702], ["Ga", 0.0, 0.5, 0.1126], ["Ga", 0.1667, 0.8333, 0.1126], ["Ga", 0.0, 0.0, 0.1126], ["Ga", 0.1667, 0.3333, 0.1126], ["Ga", 0.3333, 0.6667, 0.1126], ["Ga", 0.3333, 0.1667, 0.1126], ["Ga", 0.5, 0.5, 0.1126], ["Ga", 0.6667, 0.8333, 0.1126], ["Ga", 0.5, 0.0, 0.1126], ["Ga", 0.6667, 0.3333, 0.1126], ["Ga", 0.8333, 0.6667, 0.1126], ["Ga", 0.8333, 0.1667, 0.1126], ["N", 0.1667, 0.6667, 0.1265], ["N", 0.3333, 1.0, 0.1265], ["N", 0.1667, 0.1667, 0.1265], ["N", 0.3333, 0.5, 0.1265], ["N", 0.5, 0.8333, 0.1265], ["N", 0.5, 0.3333, 0.1265], ["N", 0.6667, 0.6667, 0.1265], ["N", 0.8333, 1.0, 0.1265], ["N", 0.6667, 0.1667, 0.1265], ["N", 0.8333, 0.5, 0.1265], ["N", 0.0, 0.8333, 0.1265], ["N", 1.0, 0.3333, 0.1265], ["Ga", 0.1667, 0.6667, 0.1689], ["Ga", 0.3333, 1.0, 0.1689], ["Ga", 0.1667, 0.1667, 0.1689], ["Ga", 0.3333, 0.5, 0.1689], ["Ga", 0.5, 0.8333, 0.1689], ["Ga", 0.5, 0.3333, 0.1689], ["Ga", 0.6667, 0.6667, 0.1689], ["Ga", 0.8333, 1.0, 0.1689], ["Ga", 0.6667, 0.1667, 0.1689], ["Ga", 0.8333, 0.5, 0.1689], ["Ga", 0.0, 0.8333, 0.1689], ["Ga", 1.0, 0.3333, 0.1689], ["N", 0.0, 0.5, 0.1828], ["N", 0.1667, 0.8333, 0.1828], ["N", 0.0, 0.0, 0.1828], ["N", 0.1667, 0.3333, 0.1828], ["N", 0.3333, 0.6667, 0.1828], ["N", 0.3333, 0.1667, 0.1828], ["N", 0.5, 0.5, 0.1828], ["N", 0.6667, 0.8333, 0.1828], ["N", 0.5, 0.0, 0.1828], ["N", 0.6667, 0.3333, 0.1828], ["N", 0.8333, 0.6667, 0.1828], ["N", 0.8333, 0.1667, 0.1828], ["Ga", 0.0, 0.5, 0.2253], ["Ga", 0.1667, 0.8333, 0.2253], ["Ga", 0.0, 0.0, 0.2253], ["Ga", 0.1667, 0.3333, 0.2253], ["Ga", 0.3333, 0.6667, 0.2253], ["Ga", 0.3333, 0.1667, 0.2253], ["Ga", 0.5, 0.5, 0.2253], ["Ga", 0.6667, 0.8333, 0.2253], ["Ga", 0.5, 0.0, 0.2253], ["Ga", 0.6667, 0.3333, 0.2253], ["Ga", 0.8333, 0.6667, 0.2253], ["Ga", 0.8333, 0.1667, 0.2253], ["N", 0.1667, 0.6667, 0.2391], ["N", 0.3333, 1.0, 0.2391], ["N", 0.1667, 0.1667, 0.2391], ["N", 0.3333, 0.5, 0.2391], ["N", 0.5, 0.8333, 0.2391], ["N", 0.5, 0.3333, 0.2391], ["N", 0.6667, 0.6667, 0.2391], ["N", 0.8333, 1.0, 0.2391], ["N", 0.6667, 0.1667, 0.2391], ["N", 0.8333, 0.5, 0.2391], ["N", 0.0, 0.8333, 0.2391], ["N", 1.0, 0.3333, 0.2391], ["H", 0.3333, 1.0, 0.2613], ["H", 0.1667, 0.1667, 0.2613], ["H", 0.3333, 0.5, 0.2613], ["H", 0.5, 0.8333, 0.2613], ["H", 0.6667, 0.6667, 0.2613], ["H", 0.6667, 0.1667, 0.2613], ["H", 0.8333, 0.5, 0.2613], ["H", 0.0, 0.8333, 0.2613], ["H", 1.0, 0.3333, 0.2613], ["O", 0.0232, 0.5285, 0.9604], ["O", 0.2053, 0.0732, 0.7535], ["O", 0.3811, 0.7872, 0.7066], ["O", 0.84, 0.7126, 0.6969], ["Zr", 0.5078, 0.1194, 0.8189], ["O", 0.68, 0.8007, 0.6463], ["O", 0.3116, 0.4459, 0.7987], ["O", 0.0462, 0.862, 0.9072], ["Ta", 0.4956, 0.3263, 0.9393], ["Zr", 0.2904, 0.8794, 0.6798], ["Zr", 0.2554, 0.2523, 0.7811], ["O", 0.126, 0.8621, 0.8004], ["O", 0.8634, 0.1804, 0.7525], ["Ta", 0.3601, 0.6304, 0.7966], ["Ta", 0.5308, 0.7629, 0.7227], ["O", 0.6802, 0.109, 0.8026], ["O", 0.322, 0.1114, 0.8056], ["O", 0.8633, 0.8632, 0.7625], ["O", 0.7161, 0.8437, 0.7019], ["O", 0.5876, 0.4314, 0.7064], ["O", 0.602, 0.6535, 0.7439], ["O", 0.8428, 0.1595, 0.9635], ["O", 0.1517, 0.1588, 0.9111], ["O", 0.3391, 0.6745, 0.8344], ["Ta", 0.2047, 0.6438, 0.7357], ["O", 0.8552, 0.9768, 0.9202], ["O", 0.448, 0.3882, 0.8514], ["O", 0.5413, 0.4856, 0.9613], ["O", 0.5373, 0.0174, 0.9606], ["O", 0.3457, 0.1871, 0.9612], ["O", 0.186, 0.8844, 0.9601], ["O", 0.7697, 0.7016, 0.8977], ["Ta", 0.1638, 0.1075, 0.6789], ["O", 0.3314, 0.0747, 0.6917], ["O", 0.3731, 0.6364, 0.7477], ["O", 0.6668, 0.5992, 0.8141], ["O", 0.3762, 0.8606, 0.9046], ["O", 0.5614, 0.7536, 0.9135], ["O", 0.2126, 0.8227, 0.7416], ["Ta", 0.672, 0.6741, 0.6721], ["O", 0.1924, 0.5881, 0.8993], ["O", 0.6482, 0.333, 0.6461], ["Ta", 0.4897, 0.8469, 0.9356], ["Ta", 0.2845, 0.2793, 0.8784], ["O", 0.3168, 0.6171, 0.649], ["O", 0.9192, 0.3042, 0.9165], ["O", 0.6556, 0.3168, 0.9637], ["O", 0.3206, 0.1769, 0.6459], ["O", 0.0484, 0.0378, 0.9603], ["O", 0.1062, 0.7429, 0.8613], ["O", 0.1579, 0.2938, 0.7511], ["Zr", 0.2781, 0.7453, 0.8683], ["O", 0.7939, 0.1771, 0.6449], ["O", 0.1406, 0.3309, 0.9596], ["Ta", 0.7444, 0.7947, 0.9301], ["O", 0.6117, 0.3296, 0.8048], ["O", 0.1966, 0.4788, 0.7047], ["O", 0.2195, 0.6596, 0.7793], ["Ta", 0.1654, 0.9969, 0.9326], ["O", 0.4223, 0.9424, 0.6482], ["Ta", 0.625, 0.4382, 0.8368], ["Zr", 0.0084, 0.1793, 0.9348], ["O", 0.0825, 0.1115, 0.8073], ["O", 0.0363, 0.4731, 0.7434], ["O", 0.0809, 0.9257, 0.698], ["O", 0.4556, 0.0245, 0.7738], ["O", 0.037, 0.0291, 0.6483], ["O", 0.8066, 0.6422, 0.6471], ["Zr", 0.7118, 0.1967, 0.9391], ["O", 0.6439, 0.8419, 0.9617], ["O", 0.3393, 0.0846, 0.9111], ["O", 0.6287, 0.0448, 0.9094], ["O", 0.7991, 0.5432, 0.8561], ["O", 0.1798, 0.349, 0.8693], ["O", 0.9138, 0.2762, 0.6955], ["Ta", 0.7039, 0.7048, 0.7783], ["O", 0.9314, 0.5762, 0.9055], ["O", 0.4501, 0.3437, 0.7617], ["O", 0.8396, 0.4735, 0.696], ["O", 0.8232, 0.7379, 0.9602], ["Ta", 0.9245, 0.7129, 0.8769], ["O", 0.1228, 0.7917, 0.6499], ["Zr", 0.4872, 0.2722, 0.676], ["O", 0.2251, 0.1007, 0.8585], ["Ta", 0.9522, 0.6338, 0.6756], ["O", 0.9498, 0.8547, 0.8475], ["O", 0.4142, 0.9613, 0.85], ["O", 0.6045, 0.2732, 0.913], ["Ta", 0.0301, 0.5027, 0.921], ["O", 0.0257, 0.1181, 0.7066], ["Ta", 0.7855, 0.2973, 0.6719], ["Zr", 0.915, 0.91, 0.7191], ["O", 0.3103, 0.3035, 0.6907], ["O", 0.4908, 0.6206, 0.6922], ["Ta", 0.2573, 0.9583, 0.7706], ["O", 0.1737, 0.3329, 0.6481], ["O", 0.3544, 0.7164, 0.9599], ["O", 0.6648, 0.264, 0.7484], ["O", 0.5753, 0.2352, 0.8557], ["Ta", 0.3029, 0.4724, 0.6732], ["Ta", 0.0208, 0.3033, 0.729], ["Ta", 0.1137, 0.9898, 0.8281], ["O", 0.4168, 0.3784, 0.9097], ["Ta", 0.6205, 0.4078, 0.7451], ["O", 0.6127, 0.9341, 0.7442], ["Ta", 0.6718, 0.1072, 0.7631], ["Zr", 0.4897, 0.0825, 0.8881], ["O", 0.1136, 0.6774, 0.6985], ["O", 0.5596, 0.7449, 0.7922], ["O", 0.5088, 0.4992, 0.6504], ["O", 0.7567, 0.5686, 0.7636], ["O", 0.9465, 0.4891, 0.6484], ["O", 0.6158, 0.1959, 0.6912]]}, "structure_after_r2scan": {"lattice_angstrom": [[9.567, 5.524, 0.0], [-9.567, 5.524, 0.0], [0.0, 0.0, 46.117]], "sites_fractional": [["Ga", 0.9915, 0.4922, 0.6092], ["Ga", 0.1576, 0.8245, 0.6097], ["Ga", 0.9991, 0.9982, 0.6093], ["Ga", 0.162, 0.3267, 0.608], ["Ga", 0.3284, 0.6578, 0.6092], ["Ga", 0.3255, 0.1618, 0.6054], ["Ga", 0.496, 0.4928, 0.6081], ["Ga", 0.6634, 0.8239, 0.6078], ["Ga", 0.487, 0.9884, 0.6105], ["Ga", 0.66, 0.3258, 0.606], ["Ga", 0.8251, 0.6573, 0.6072], ["Ga", 0.8229, 0.16, 0.6085], ["N", 0.1607, 0.6591, 0.5958], ["N", 0.3231, 0.9908, 0.5948], ["N", 0.1594, 0.1622, 0.5929], ["N", 0.33, 0.4934, 0.5941], ["N", 0.496, 0.8263, 0.5958], ["N", 0.4952, 0.3283, 0.5932], ["N", 0.6611, 0.6576, 0.5932], ["N", 0.8298, 0.9956, 0.5958], ["N", 0.6538, 0.1545, 0.5943], ["N", 0.829, 0.4932, 0.5936], ["N", 0.9932, 0.8276, 0.5954], ["N", 0.9937, 0.3277, 0.5955], ["Ga", 0.166, 0.6657, 0.5528], ["Ga", 0.3323, 0.9983, 0.5524], ["Ga", 0.1654, 0.1664, 0.5515], ["Ga", 0.3333, 0.4993, 0.5522], ["Ga", 0.4995, 0.8327, 0.5529], ["Ga", 0.4997, 0.3336, 0.5515], ["Ga", 0.6659, 0.6652, 0.5516], ["Ga", 0.8335, 0.9997, 0.5527], ["Ga", 0.6644, 0.1643, 0.5522], ["Ga", 0.8333, 0.4995, 0.5517], ["Ga", 0.9996, 0.8332, 0.5526], ["Ga", 0.9995, 0.333, 0.5526], ["N", 0.0, 0.5, 0.5382], ["N", 0.1667, 0.8333, 0.5382], ["N", 0.0, 0.0, 0.5382], ["N", 0.1667, 0.3333, 0.5382], ["N", 0.3333, 0.6667, 0.5382], ["N", 0.3333, 0.1667, 0.5382], ["N", 0.5, 0.5, 0.5382], ["N", 0.6667, 0.8333, 0.5382], ["N", 0.5, 0.0, 0.5382], ["N", 0.6667, 0.3333, 0.5382], ["N", 0.8333, 0.6667, 0.5382], ["N", 0.8333, 0.1667, 0.5382], ["Ga", 0.0, 0.5, 0.4958], ["Ga", 0.1667, 0.8333, 0.4958], ["Ga", 0.0, 0.0, 0.4958], ["Ga", 0.1667, 0.3333, 0.4958], ["Ga", 0.3333, 0.6667, 0.4958], ["Ga", 0.3333, 0.1667, 0.4958], ["Ga", 0.5, 0.5, 0.4958], ["Ga", 0.6667, 0.8333, 0.4958], ["Ga", 0.5, 0.0, 0.4958], ["Ga", 0.6667, 0.3333, 0.4958], ["Ga", 0.8333, 0.6667, 0.4958], ["Ga", 0.8333, 0.1667, 0.4958], ["N", 0.1667, 0.6667, 0.4819], ["N", 0.3333, 1.0, 0.4819], ["N", 0.1667, 0.1667, 0.4819], ["N", 0.3333, 0.5, 0.4819], ["N", 0.5, 0.8333, 0.4819], ["N", 0.5, 0.3333, 0.4819], ["N", 0.6667, 0.6667, 0.4819], ["N", 0.8333, 1.0, 0.4819], ["N", 0.6667, 0.1667, 0.4819], ["N", 0.8333, 0.5, 0.4819], ["N", 0.0, 0.8333, 0.4819], ["N", 1.0, 0.3333, 0.4819], ["Ga", 0.1667, 0.6667, 0.4394], ["Ga", 0.3333, 1.0, 0.4394], ["Ga", 0.1667, 0.1667, 0.4394], ["Ga", 0.3333, 0.5, 0.4394], ["Ga", 0.5, 0.8333, 0.4394], ["Ga", 0.5, 0.3333, 0.4394], ["Ga", 0.6667, 0.6667, 0.4394], ["Ga", 0.8333, 1.0, 0.4394], ["Ga", 0.6667, 0.1667, 0.4394], ["Ga", 0.8333, 0.5, 0.4394], ["Ga", 0.0, 0.8333, 0.4394], ["Ga", 1.0, 0.3333, 0.4394], ["N", 0.0, 0.5, 0.4256], ["N", 0.1667, 0.8333, 0.4256], ["N", 0.0, 0.0, 0.4256], ["N", 0.1667, 0.3333, 0.4256], ["N", 0.3333, 0.6667, 0.4256], ["N", 0.3333, 0.1667, 0.4256], ["N", 0.5, 0.5, 0.4256], ["N", 0.6667, 0.8333, 0.4256], ["N", 0.5, 0.0, 0.4256], ["N", 0.6667, 0.3333, 0.4256], ["N", 0.8333, 0.6667, 0.4256], ["N", 0.8333, 0.1667, 0.4256], ["Ga", 0.0, 0.5, 0.3831], ["Ga", 0.1667, 0.8333, 0.3831], ["Ga", 0.0, 0.0, 0.3831], ["Ga", 0.1667, 0.3333, 0.3831], ["Ga", 0.3333, 0.6667, 0.3831], ["Ga", 0.3333, 0.1667, 0.3831], ["Ga", 0.5, 0.5, 0.3831], ["Ga", 0.6667, 0.8333, 0.3831], ["Ga", 0.5, 0.0, 0.3831], ["Ga", 0.6667, 0.3333, 0.3831], ["Ga", 0.8333, 0.6667, 0.3831], ["Ga", 0.8333, 0.1667, 0.3831], ["N", 0.1667, 0.6667, 0.3693], ["N", 0.3333, 1.0, 0.3693], ["N", 0.1667, 0.1667, 0.3693], ["N", 0.3333, 0.5, 0.3693], ["N", 0.5, 0.8333, 0.3693], ["N", 0.5, 0.3333, 0.3693], ["N", 0.6667, 0.6667, 0.3693], ["N", 0.8333, 1.0, 0.3693], ["N", 0.6667, 0.1667, 0.3693], ["N", 0.8333, 0.5, 0.3693], ["N", 0.0, 0.8333, 0.3693], ["N", 1.0, 0.3333, 0.3693], ["H", 0.3333, 1.0, 0.3471], ["H", 0.1667, 0.1667, 0.3471], ["H", 0.3333, 0.5, 0.3471], ["H", 0.5, 0.8333, 0.3471], ["H", 0.6667, 0.6667, 0.3471], ["H", 0.6667, 0.1667, 0.3471], ["H", 0.8333, 0.5, 0.3471], ["H", 0.0, 0.8333, 0.3471], ["H", 1.0, 0.3333, 0.3471], ["Ga", 0.0073, 0.5095, 1.0], ["Ga", 0.1752, 0.8425, 0.999], ["Ga", 0.011, 0.0072, 0.9993], ["Ga", 0.1711, 0.3409, 0.9986], ["Ga", 0.3406, 0.6766, 0.9991], ["Ga", 0.3388, 0.1741, 0.0021], ["Ga", 0.5089, 0.504, 0.9996], ["Ga", 0.6705, 0.8402, 0.0007], ["Ga", 0.5096, 0.0087, 0.0004], ["Ga", 0.6723, 0.3396, 0.003], ["Ga", 0.8358, 0.6806, 0.9969], ["Ga", 0.8427, 0.1714, 0.0028], ["N", 0.1744, 0.676, 0.0133], ["N", 0.3419, 0.0074, 0.0139], ["N", 0.1724, 0.1755, 0.0143], ["N", 0.3407, 0.5076, 0.0118], ["N", 0.505, 0.8407, 0.0146], ["N", 0.505, 0.3384, 0.0156], ["N", 0.6698, 0.6729, 0.0138], ["N", 0.8423, 0.0027, 0.014], ["N", 0.6754, 0.1726, 0.0152], ["N", 0.8399, 0.5131, 0.0123], ["N", 0.0066, 0.839, 0.0129], ["N", 0.0068, 0.3432, 0.0144], ["Ga", 0.1682, 0.6685, 0.0558], ["Ga", 0.3344, 0.0005, 0.0562], ["Ga", 0.1669, 0.1679, 0.0563], ["Ga", 0.3344, 0.501, 0.0552], ["Ga", 0.5004, 0.8341, 0.0564], ["Ga", 0.5001, 0.334, 0.0571], ["Ga", 0.6673, 0.6672, 0.0559], ["Ga", 0.8346, 0.9996, 0.0563], ["Ga", 0.6672, 0.1667, 0.057], ["Ga", 0.835, 0.5032, 0.0556], ["Ga", 0.0005, 0.8338, 0.0555], ["Ga", 0.0015, 0.3352, 0.0564], ["N", 0.0, 0.5, 0.0702], ["N", 0.1667, 0.8333, 0.0702], ["N", 0.0, 0.0, 0.0702], ["N", 0.1667, 0.3333, 0.0702], ["N", 0.3333, 0.6667, 0.0702], ["N", 0.3333, 0.1667, 0.0702], ["N", 0.5, 0.5, 0.0702], ["N", 0.6667, 0.8333, 0.0702], ["N", 0.5, 0.0, 0.0702], ["N", 0.6667, 0.3333, 0.0702], ["N", 0.8333, 0.6667, 0.0702], ["N", 0.8333, 0.1667, 0.0702], ["Ga", 0.0, 0.5, 0.1126], ["Ga", 0.1667, 0.8333, 0.1126], ["Ga", 0.0, 0.0, 0.1126], ["Ga", 0.1667, 0.3333, 0.1126], ["Ga", 0.3333, 0.6667, 0.1126], ["Ga", 0.3333, 0.1667, 0.1126], ["Ga", 0.5, 0.5, 0.1126], ["Ga", 0.6667, 0.8333, 0.1126], ["Ga", 0.5, 0.0, 0.1126], ["Ga", 0.6667, 0.3333, 0.1126], ["Ga", 0.8333, 0.6667, 0.1126], ["Ga", 0.8333, 0.1667, 0.1126], ["N", 0.1667, 0.6667, 0.1265], ["N", 0.3333, 1.0, 0.1265], ["N", 0.1667, 0.1667, 0.1265], ["N", 0.3333, 0.5, 0.1265], ["N", 0.5, 0.8333, 0.1265], ["N", 0.5, 0.3333, 0.1265], ["N", 0.6667, 0.6667, 0.1265], ["N", 0.8333, 1.0, 0.1265], ["N", 0.6667, 0.1667, 0.1265], ["N", 0.8333, 0.5, 0.1265], ["N", 0.0, 0.8333, 0.1265], ["N", 1.0, 0.3333, 0.1265], ["Ga", 0.1667, 0.6667, 0.1689], ["Ga", 0.3333, 1.0, 0.1689], ["Ga", 0.1667, 0.1667, 0.1689], ["Ga", 0.3333, 0.5, 0.1689], ["Ga", 0.5, 0.8333, 0.1689], ["Ga", 0.5, 0.3333, 0.1689], ["Ga", 0.6667, 0.6667, 0.1689], ["Ga", 0.8333, 1.0, 0.1689], ["Ga", 0.6667, 0.1667, 0.1689], ["Ga", 0.8333, 0.5, 0.1689], ["Ga", 0.0, 0.8333, 0.1689], ["Ga", 1.0, 0.3333, 0.1689], ["N", 0.0, 0.5, 0.1828], ["N", 0.1667, 0.8333, 0.1828], ["N", 0.0, 0.0, 0.1828], ["N", 0.1667, 0.3333, 0.1828], ["N", 0.3333, 0.6667, 0.1828], ["N", 0.3333, 0.1667, 0.1828], ["N", 0.5, 0.5, 0.1828], ["N", 0.6667, 0.8333, 0.1828], ["N", 0.5, 0.0, 0.1828], ["N", 0.6667, 0.3333, 0.1828], ["N", 0.8333, 0.6667, 0.1828], ["N", 0.8333, 0.1667, 0.1828], ["Ga", 0.0, 0.5, 0.2253], ["Ga", 0.1667, 0.8333, 0.2253], ["Ga", 0.0, 0.0, 0.2253], ["Ga", 0.1667, 0.3333, 0.2253], ["Ga", 0.3333, 0.6667, 0.2253], ["Ga", 0.3333, 0.1667, 0.2253], ["Ga", 0.5, 0.5, 0.2253], ["Ga", 0.6667, 0.8333, 0.2253], ["Ga", 0.5, 0.0, 0.2253], ["Ga", 0.6667, 0.3333, 0.2253], ["Ga", 0.8333, 0.6667, 0.2253], ["Ga", 0.8333, 0.1667, 0.2253], ["N", 0.1667, 0.6667, 0.2391], ["N", 0.3333, 1.0, 0.2391], ["N", 0.1667, 0.1667, 0.2391], ["N", 0.3333, 0.5, 0.2391], ["N", 0.5, 0.8333, 0.2391], ["N", 0.5, 0.3333, 0.2391], ["N", 0.6667, 0.6667, 0.2391], ["N", 0.8333, 1.0, 0.2391], ["N", 0.6667, 0.1667, 0.2391], ["N", 0.8333, 0.5, 0.2391], ["N", 0.0, 0.8333, 0.2391], ["N", 1.0, 0.3333, 0.2391], ["H", 0.3333, 1.0, 0.2613], ["H", 0.1667, 0.1667, 0.2613], ["H", 0.3333, 0.5, 0.2613], ["H", 0.5, 0.8333, 0.2613], ["H", 0.6667, 0.6667, 0.2613], ["H", 0.6667, 0.1667, 0.2613], ["H", 0.8333, 0.5, 0.2613], ["H", 0.0, 0.8333, 0.2613], ["H", 1.0, 0.3333, 0.2613], ["O", 0.0304, 0.5311, 0.9604], ["O", 0.2363, 0.0743, 0.7517], ["O", 0.3908, 0.792, 0.7066], ["O", 0.8624, 0.7212, 0.6961], ["Zr", 0.5375, 0.1224, 0.8184], ["O", 0.6811, 0.7828, 0.6457], ["O", 0.3561, 0.4503, 0.7951], ["O", 0.0717, 0.875, 0.9058], ["Ta", 0.5008, 0.3218, 0.9387], ["Zr", 0.2976, 0.8818, 0.6807], ["Zr", 0.3025, 0.2604, 0.7763], ["O", 0.1502, 0.87, 0.7997], ["O", 0.8931, 0.1661, 0.7533], ["Ta", 0.3862, 0.6307, 0.7957], ["Ta", 0.5423, 0.765, 0.7215], ["O", 0.706, 0.1079, 0.8032], ["O", 0.3515, 0.115, 0.804], ["O", 0.8802, 0.8542, 0.7605], ["O", 0.7281, 0.838, 0.7004], ["O", 0.615, 0.4742, 0.6977], ["O", 0.6132, 0.655, 0.7412], ["O", 0.8517, 0.1637, 0.9631], ["O", 0.1637, 0.1666, 0.9101], ["O", 0.3619, 0.6709, 0.8335], ["Ta", 0.2174, 0.641, 0.7363], ["O", 0.8639, 0.9825, 0.9201], ["O", 0.4757, 0.3959, 0.8524], ["O", 0.5452, 0.4791, 0.9615], ["O", 0.5442, 0.0197, 0.9602], ["O", 0.3483, 0.1874, 0.9616], ["O", 0.1935, 0.8874, 0.96], ["O", 0.795, 0.7195, 0.8961], ["Ta", 0.1752, 0.1102, 0.6776], ["O", 0.3452, 0.083, 0.6891], ["O", 0.387, 0.6345, 0.746], ["O", 0.6891, 0.5924, 0.8104], ["O", 0.3859, 0.8681, 0.9043], ["O", 0.5709, 0.759, 0.9126], ["O", 0.2229, 0.8192, 0.7413], ["Ta", 0.6797, 0.6643, 0.6739], ["O", 0.2107, 0.5924, 0.8996], ["O", 0.6503, 0.3224, 0.6459], ["Ta", 0.497, 0.8502, 0.9356], ["Ta", 0.3039, 0.2868, 0.878], ["O", 0.3135, 0.6159, 0.6481], ["O", 0.9322, 0.3127, 0.9161], ["O", 0.6588, 0.3131, 0.9636], ["O", 0.3237, 0.1809, 0.6444], ["O", 0.0559, 0.0408, 0.9596], ["O", 0.1287, 0.7444, 0.8608], ["O", 0.188, 0.2976, 0.7493], ["Zr", 0.2992, 0.7456, 0.8676], ["O", 0.7941, 0.1773, 0.6469], ["O", 0.149, 0.3338, 0.9594], ["Ta", 0.7531, 0.799, 0.9288], ["O", 0.625, 0.3259, 0.8047], ["O", 0.2044, 0.4764, 0.704], ["O", 0.2445, 0.6649, 0.7793], ["Ta", 0.1803, 0.0059, 0.933], ["O", 0.4276, 0.9422, 0.6487], ["Ta", 0.6471, 0.4386, 0.8365], ["Zr", 0.0186, 0.1843, 0.934], ["O", 0.1251, 0.1297, 0.804], ["O", 0.0544, 0.4667, 0.7448], ["O", 0.099, 0.9327, 0.6981], ["O", 0.4833, 0.0248, 0.7728], ["O", 0.0411, 0.0228, 0.6483], ["O", 0.8109, 0.6314, 0.6475], ["Zr", 0.7238, 0.2028, 0.9383], ["O", 0.6515, 0.8458, 0.9611], ["O", 0.3606, 0.1045, 0.9126], ["O", 0.6392, 0.0502, 0.9091], ["O", 0.8221, 0.5559, 0.8551], ["O", 0.2041, 0.3577, 0.8662], ["O", 0.9104, 0.2742, 0.6984], ["Ta", 0.7195, 0.6914, 0.7746], ["O", 0.9524, 0.5889, 0.9051], ["O", 0.4905, 0.3299, 0.7501], ["O", 0.8508, 0.4809, 0.6994], ["O", 0.8272, 0.738, 0.9592], ["Ta", 0.9494, 0.7263, 0.8756], ["O", 0.1261, 0.7873, 0.65], ["Zr", 0.4909, 0.2894, 0.6737], ["O", 0.2598, 0.1125, 0.8577], ["Ta", 0.9646, 0.6379, 0.6761], ["O", 0.9844, 0.8723, 0.8467], ["O", 0.434, 0.9636, 0.8496], ["O", 0.6186, 0.2796, 0.9122], ["Ta", 0.0465, 0.5112, 0.921], ["O", 0.0383, 0.1232, 0.7055], ["Ta", 0.7958, 0.3055, 0.6734], ["Zr", 0.9276, 0.9135, 0.7182], ["O", 0.3178, 0.3072, 0.6901], ["O", 0.4943, 0.6287, 0.6897], ["Ta", 0.2841, 0.9587, 0.77], ["O", 0.1756, 0.3296, 0.6479], ["O", 0.3607, 0.719, 0.9595], ["O", 0.7154, 0.2729, 0.7504], ["O", 0.602, 0.2385, 0.8554], ["Ta", 0.3097, 0.4754, 0.6718], ["Ta", 0.0397, 0.2972, 0.7294], ["Ta", 0.1474, 0.0062, 0.8263], ["O", 0.4301, 0.3879, 0.9099], ["Ta", 0.663, 0.401, 0.7333], ["O", 0.6338, 0.9405, 0.741], ["Ta", 0.7009, 0.1075, 0.7635], ["Zr", 0.5008, 0.0875, 0.8875], ["O", 0.1239, 0.6765, 0.6984], ["O", 0.5822, 0.7443, 0.7902], ["O", 0.5013, 0.4872, 0.6492], ["O", 0.7676, 0.5577, 0.7564], ["O", 0.9471, 0.4801, 0.6501], ["O", 0.6283, 0.2446, 0.6977]]}, "definitions": "The barrier for holes is the channel's valence edge less the insulator's, and that for electrons is the insulator's conduction edge less the channel's. By our own rule, the glass's valence edge passes over one filled level for every 20 anions, which in oxides usually puts it 0.2 to 0.7 eV under the highest, and with nitrogen can put it further. Its conduction edge passes over up to as many empty levels that are spread over fewer than ten atoms.", "run_times": ["r²SCAN and HSE06 on the channel's crystal (4 atoms): 11 s on 16 vCPUs (Intel Xeon).", "melt, quench and vibrations of the glass with PET-MAD, 6 runs (97 atoms): 1,960 to 2,048 s each on 4 vCPUs (AMD EPYC).", "r²SCAN relaxation of the glass in the DFT code, 6 runs (97 atoms): 258 to 1,275 s each on 16 vCPUs (AMD EPYC, Intel Xeon).", "levels of the glass in the DFT code, once with HSE06 and twice with dielectric-dependent PBE0, 6 runs (97 atoms): 197 to 772 s each on 16 vCPUs (AMD EPYC, Intel Xeon).", "melt and quench of the insulator on the channel with PET-MAD, 10 runs (281 atoms): 1,054 to 2,757 s each on 16 vCPUs (AMD EPYC, Intel Xeon).", "r²SCAN relaxation of the stack in the DFT code, 10 runs (371 atoms): 693 to 1,557 s each on 16 vCPUs (Intel Xeon)."]}